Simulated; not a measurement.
{"formula": "CsTlPbF4", "space_group": "I4mm", "property": "relaxed structure and formation energy", "method": {"name": "r²SCAN", "program": "dft", "known_error": "On oxides and halides in our tests, it missed measured formation enthalpies by 0.07 eV per atom and volumes by 1% on average. Its competing phases and elements may have used any of our builds. Put on one zero, their energies agreed within 0.13 meV per atom in nine of ten, but about one magnetic run in fifty ended in another state."}, "notes": ["A learned potential took the relaxation's first steps, and DFT finished it. No distortion of lower symmetry was looked for, except any that an order of spins or orbitals brings, so the crystal may be unstable against one.", "The values with spin–orbit coupling rest on a further run, with no atom moved. All the others leave it out. In our tests on four compounds of Pb, formation energies lay 0.12 eV per atom below measured enthalpies on average without the coupling, and 0.03 below with it.", "The hull is built from a list of measured and predicted phases of these elements, in the same method. Most of those were relaxed by a learned potential and then loosely by DFT, which in a few left the potential's cell as it was.", "Without spin–orbit coupling, which lowers free atoms of Tl, Pb, Bi and Po, the cohesive energy is too high.", "A label such as F1 counts that element's sites, in the structure's order.", "The formation energy is relative to bcc Cs, hcp Tl, fcc Pb and F₂ molecules.", "Our list of phases has no other structure of this formula, so none was compared.", "Without spin–orbit coupling, the gap in r²SCAN of a halide of Tl or Pb is typically about 10% too narrow.", "With spin–orbit coupling a gap in r²SCAN is usually too narrow, so it needn't be nearer the real one than the gap without."], "structure": {"cell": {"a": 4.782, "c": 14.437}, "sites": [["Cs", "2a", 0, 0, 0], ["Tl", "2a", 0, 0, 0.2947], ["Pb", "2a", 0, 0, 0.6492], ["F", "2a", 0, 0, 0.4641], ["F", "2a", 0, 0, 0.8065], ["F", "4b", 0, 0.5, 0.1592]], "relaxed_in": "r²SCAN", "before_relaxation": {"source": "a calculated one from the Alexandria database", "space_group": "I4mm", "cell": {"a": 4.875, "c": 14.612}, "sites": [["Cs", "2a", 0, 0, 0], ["Tl", "2a", 0, 0, 0.2975], ["Pb", "2a", 0, 0, 0.6479], ["F", "2a", 0, 0, 0.4656], ["F", "2a", 0, 0, 0.8072], ["F", "4b", 0, 0.5, 0.1486]]}}, "values": {"formation_energy_eV_per_atom": -2.402, "energy_above_hull_meV_per_atom": 70, "cohesive_energy_eV_per_atom": 3.7, "band_gap_eV": 3.29, "gap_is_direct": false, "least_direct_gap_eV": 3.35, "density_g_per_cm3": 6.24, "volume_Å3_per_atom": 23.58, "magnetic_order": "none", "formation_energy_with_spin_orbit_eV_per_atom": -2.325, "band_gap_with_spin_orbit_eV": 2.94, "least_direct_gap_with_spin_orbit_eV": 2.95, "dimensions_of_bonding": 3, "is_polar": true, "nearest_neighbours_Å": {"Pb–F": 2.27, "Tl–F": 2.45, "Cs–F": 2.79}, "neighbours": {"Cs": "9 F (1 at 2.79, 4 at 3.32 and 4 at 3.42 Å)", "Tl": "1 F at 2.45 Å [4 more F at 3.09 Å]", "Pb": "6 F (1 at 2.27, 4 at 2.40 and 1 at 2.67 Å)", "F1": "1 Tl at 2.45 Å, 1 Pb at 2.67 Å (Tl–F–Pb 180°) and 4 Cs at 3.42 Å", "F2": "1 Pb at 2.27 Å and 1 Cs at 2.79 Å", "F3": "2 Pb at 2.40 Å (173° apart) and 2 Cs at 3.32 Å"}, "shortest_distances_of_other_pairs_Å": {"Tl–Pb": 3.98}, "lowest_mixture_of_other_formulas": [{"formula": "CsPbF3", "space_group": "Pnma", "share_of_atoms": 0.714, "formation_energy_eV_per_atom": -2.709, "structure_is_by_analogy": true}, {"formula": "TlF", "space_group": "Pbcm", "share_of_atoms": 0.286, "formation_energy_eV_per_atom": -1.882, "structure_is_from": "the Materials Project"}], "energy_above_that_mixture_meV_per_atom": 70}, "notes_on_the_results": {"notes": ["Through its 6 F, Pb shares corners with 4 Pb (Pb–F–Pb 173°). That count leaves out Cs and Tl.", "The CsPbF₃ in the mixture lies 12 meV per atom below a measured form, which is in space group Pm-3m (COD 1525673).", "No moments survive from a start with parallel spins.", "The band gap is indirect, from the zone-boundary point k = (0.5, 0.5, 0) to a point near k = (0.52, 0, 0). The least direct gap lies at the zone-boundary point k = (0.5, 0.5, 0). Here k is in the reciprocal axes of the conventional cell."]}, "run_times": {"relaxation_and_ground_state": ["The learned potential PET-MAD, first guess at the structure, which DFT may not use (7 atoms): 19 s on 4 vCPUs (AMD EPYC).", "r²SCAN single point, 3 runs (7 atoms): from 6 s (75 k-points, spin-polarised) to 8 s (243 k-points) on 4 vCPUs (Intel Xeon), summing to 20 s.", "r²SCAN relaxation (7 atoms, 75 k-points, 7 steps): 24 s on 4 vCPUs (Intel Xeon).", "r²SCAN single point with band energies, 2 runs (7 atoms, 75 k-points): 9 s (bands at 11 k-points) and 11 s (bands at 40 k-points) on 4 vCPUs (Intel Xeon).", "r²SCAN+SOC single point with band energies (7 atoms, 32 k-points, bands at 9 k-points): 15 s on 4 vCPUs (Intel Xeon).", "r²SCAN+SOC single point with band energies (7 atoms, 32 k-points, with a search for the band edges over many further k-points): 12 s on 16 vCPUs (Intel Xeon).", "Together these used 9.7 vCPU-minutes."]}}